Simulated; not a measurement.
{"formula": "Zr2Cr3Si4", "space_group": "P2_1/c", "property": "magnetic ground state among collinear orders", "method": {"name": "r²SCAN", "program": "dft", "known_error": "On metals of V to Ni other than oxides and halides in our tests, it told rightly whether a magnet has a net moment or is an antiferromagnet in 82 of 96, made strong magnets' net moments 14% too large on average, and gave moments to 13 of 22 that have no magnetic order. Its competing phases and elements may have used any of our builds. Put on one zero, their energies agreed within 0.13 meV per atom in nine of ten, but about one magnetic run in fifty ended in another state."}, "notes": ["The moments are spins alone, and a site's is that within a sphere whose radius is about 0.4 of its atom's shortest bond.", "A label such as Cr1 counts that element's sites, in the structure's order.", "r²SCAN puts the magnetic metals Cr, Fe and Co too low in energy beside many of their compounds, so one that has been made can seem unstable, most of all where that element is among its competing phases.", "Plain r²SCAN's moments in the antiferromagnetic metals that we tested were about right where the measured ones are large, but 1 to 2 μB too high where those are about 2 μB or less. Plain r²SCAN also gives moments, small or large, to many metals that have no magnetic order."], "caution": "Some of these results are doubtful; see the notes after them.", "structure": {"cell": {"a": 6.532, "b": 6.523, "c": 6.497, "beta": 109.67}, "sites": [["Zr", "4e", 0.3088, 0.1699, 0.4374], ["Cr", "2a", 0, 0, 0], ["Cr", "4e", 0.2506, 0.6573, 0.2479], ["Si", "4e", 0.0083, 0.6348, 0.8708], ["Si", "4e", 0.4112, 0.5484, 0.6342]], "relaxed_in": "r²SCAN", "starting_structure": "a calculated one from the Alexandria database"}, "values": {"magnetic_order": "antiferromagnetic", "kind_of_order_is_decided_in_this_method": true, "net_moment_μB_per_formula_unit": 0.0, "site_moments_μB": {"Zr": [0.12, -0.12], "Cr1": [1.74, -1.74], "Cr2": [1.58, -1.58], "Si1": [0.08, -0.08], "Si2": [0.03, -0.03]}, "list_of_orders": [{"order": "the ground state's order (spins opposed in none of the Cr1–Cr2 pairs at 2.86 Å, half of the Cr2–Cr2 pairs at 4.27 Å and none of the Cr1–Cr1 pairs at 4.61 Å)", "energy_meV_per_magnetic_atom": -25}, {"order": "spins opposed in half of the Cr1–Cr2 pairs at 2.86 Å, all of the Cr2–Cr2 pairs at 4.27 Å and all of the Cr1–Cr1 pairs at 4.61 Å", "energy_meV_per_magnetic_atom": -4.2}, {"order": "parallel spins", "energy_meV_per_magnetic_atom": 0}, {"order": "spins opposed in all of the Cr1–Cr2 pairs at 2.86 Å, none of the Cr2–Cr2 pairs at 4.27 Å and all of the Cr1–Cr1 pairs at 4.61 Å (0.6 to 2.4 μB on Cr)", "energy_meV_per_magnetic_atom": 51}]}, "ground_state": {"method": "r²SCAN", "program": "dft", "energy_above_hull_meV_per_atom": 2}, "notes_on_the_results": {"notes": ["By their coarse meshes of k-points, the list's energies can be several meV off.", "Spins are parallel out to 4.27 Å, and opposed in all of the Cr2–Cr2 pairs at 4.29 Å and in none of the Cr1–Cr1 pairs at 4.60 Å. The spins form (100) layers 1.5 to 3.1 Å apart, three up and three down.", "This is the lowest state found from 25 collinear starts. The list's distances and energies, per Cr, are from rougher runs with fewer k-points, on the structure relaxed from parallel spins. With the two compared states relaxed and with the full k-points, this state lies 28 meV per Cr below parallel spins. The list leaves out further states, from +15.9 up."]}}